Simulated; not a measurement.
{"material": "amorphous SiO₂/largely crystalline HfO₂ with an oxide layer of 50% Ge and 50% Ra", "family": "dipole layers between amorphous silica and largely crystalline hafnia", "design": {"dopant": "Ra", "codopant": "Ge", "share": 50}, "added_cations_1e14_per_cm2": {"Ge": 3.63, "Ra": 3.63}, "method": "Learned potentials made this structure. NEP89 quenched the two films, and PET-MAD relaxed them, and then, with every mass set to 25 u, melted the middle of the stack at 5000 K, held it at 3200 K for 4.5 ps, cooled it to 1400 K in 9 ps and then to 100 K, and relaxed it. r²SCAN at 500 eV (PAW, Γ point, dipole correction) then relaxed it for up to 12 steps, towards 0.12 eV/Å. Atoms tagged 0 stayed where the potentials put them, and those tagged 2 moved as one body. The undoped stacks' and crystalline oxides' values were calculated beforehand in the DFT code, with the same PAW files. A threshold shift is the vacuum step of a blank, which is the same stack with a layer of HfO₂, less this stack's.", "check_against_measurements": "This method missed its check: for six elements, differences between mean shifts were 0.32 V off, where 0.25 was allowed and predicting no change gives 0.44. That supports a large change's direction, and not its size. The other quantities are unchecked. No measured shift was compared for Ge. No measured shift was compared for Ra.", "limits": "There is no silicon channel, gate metal or fixed charge, and the layer was put at the interface by hand. The potentials have no explicit long-range electrostatics. PET-MAD's energies favour large dipoles more than r²SCAN's do, so it probably exaggerates differences between layers. The slab's free faces can set its gap. The melt's height is fixed by an assumed volume for each oxide, which the added thickness mostly repeats.", "note": "This is one small glass. Its step scatters from glass to glass by 0.6 to 1.2 V, depending on the layer, so only the mean of many is a prediction. A state's shares are as the DFT code divides it among the atoms, and another division would give other shares.", "zero_of_the_shifts": "The blank only adds HfO₂ to HfO₂, which should shift nothing, yet its vacuum step lies 0.26 ± 0.05 V from that of the stack with no layer, for an unknown cause. So the zero of these shifts is unsure by about that much, and those from the blank were mostly more negative than the measured ones.", "threshold_shift_of_all_cells_V": {"mean": -0.895, "standard_error": 0.082, "cells": 118, "mean_from_the_stack_with_no_layer": -0.644}, "r2SCAN": {"vacuum_step_hafnia_less_silica_eV": 0.351, "slab_gap_eV": 3.4, "highest_filled_state_shares": {"O": 0.95, "Si": 0.0, "Hf": 0.05, "Ge": 0.0, "Ra": 0.0}, "lowest_empty_state_shares": {"O": 0.62, "Si": 0.09, "Hf": 0.07, "Ge": 0.15, "Ra": 0.07}, "threshold_shift_V": -1.734, "largest_force_left_eV_per_angstrom": 0.082, "dopants": {"Ge": {"effective_coordination_number": 3.75, "oxygen_bond_angstrom": 1.745, "share_of_its_oxygens_on_Si": 0.33, "share_of_its_oxygens_on_Hf": 0.53}, "Ra": {"effective_coordination_number": 5.93, "oxygen_bond_angstrom": 2.869, "share_of_its_oxygens_on_Si": 0.05, "share_of_its_oxygens_on_Hf": 0.86}}, "Si_O_Si_bridges": 45, "oxygens_on_one_Si": 6, "O_O_bonds": 0}, "structure_from_the_learned_potentials": {"cell_angstrom": [10.5, 10.5, 30.0], "elements": "O O O O O O O O Si O Si O O O Si O Si O O Si O Si O O Si Si Si O O O Si O O O Si O Si O O O Si O O O O O O O O Si Si Si Si O Si O O O O Si O O Si O Si O Si O O O Si Si Hf O O Hf Hf O O O O Hf O O O O O Hf O Hf O O O O Hf O O Hf O Hf O Hf O O O O O O Hf O O O O Hf Hf Hf O Hf O O Hf O O O Hf O Hf O O O Hf Hf O O Hf O Hf O O O Hf O Hf O Ge Ra Ge Ra Ge O Ge O Ra O Ra O O O O O O O O O", "tags": "00101010110110110010100000011110010101010110100010100010111100111010101121212222121221211112112121121212221122221211212211212212212211211112121111111111111111111111", "positions_angstrom": [[5.346, 7.885, 5.732], [6.791, 5.822, 6.133], [7.404, 10.044, 10.574], [0.037, 2.566, 6.948], [9.23, 7.992, 10.093], [3.437, 4.273, 8.367], [6.324, 3.794, 12.203], [1.665, 0.792, 5.98], [3.827, 8.951, 11.667], [7.212, 2.064, 10.424], [1.586, 2.216, 6.742], [7.288, 5.062, 10.164], [0.641, 9.417, 11.096], [2.336, 8.826, 7.478], [7.93, 0.798, 9.715], [1.739, 3.441, 10.178], [7.77, 0.373, 6.58], [4.191, 5.452, 6.108], [6.052, 6.222, 12.395], [1.474, 7.513, 7.955], [5.368, 1.453, 12.29], [8.383, 5.905, 6.402], [7.542, 0.557, 8.176], [5.347, 9.317, 7.928], [9.937, 8.491, 6.192], [5.214, 8.133, 9.043], [2.143, 9.734, 6.117], [0.584, 4.149, 12.366], [5.158, 8.868, 12.571], [4.067, 8.43, 10.137], [10.301, 0.284, 11.406], [5.153, 6.782, 8.127], [8.458, 3.424, 8.267], [2.896, 2.595, 12.407], [2.932, 2.97, 9.182], [3.345, 0.014, 11.601], [5.375, 6.476, 6.53], [7.882, 8.125, 12.23], [8.534, 5.994, 8.027], [2.705, 7.99, 12.331], [9.028, 3.075, 6.769], [7.938, 1.979, 12.968], [9.858, 4.942, 10.111], [8.937, 9.77, 6.281], [0.302, 6.774, 11.894], [9.098, 7.178, 5.655], [3.725, 9.862, 5.676], [1.899, 6.135, 7.175], [9.531, 0.774, 10.055], [8.52, 4.809, 9.137], [7.781, 8.486, 10.664], [2.922, 4.879, 6.936], [5.168, 9.394, 6.3], [10.449, 7.977, 7.646], [8.629, 0.811, 13.844], [0.84, 8.941, 5.413], [6.59, 7.804, 9.85], [0.723, 1.537, 11.8], [9.441, 10.439, 12.727], [1.452, 2.945, 11.673], [6.382, 10.398, 5.867], [2.355, 1.893, 8.128], [0.265, 7.932, 10.59], [4.015, 2.188, 10.116], [6.726, 2.268, 11.966], [8.192, 1.866, 6.072], [3.923, 1.525, 11.608], [2.261, 3.598, 6.144], [1.377, 7.342, 9.579], [8.988, 4.465, 5.917], [10.054, 5.231, 11.692], [7.071, 5.138, 11.779], [3.934, 2.396, 24.162], [8.558, 1.844, 17.441], [2.645, 4.149, 24.532], [6.755, 9.335, 16.144], [1.269, 4.148, 23.062], [0.146, 9.398, 22.766], [7.926, 5.891, 22.572], [7.921, 9.393, 22.571], [0.148, 9.386, 19.369], [3.931, 9.396, 24.163], [7.872, 9.123, 18.981], [5.4, 5.897, 22.764], [5.085, 7.646, 24.583], [0.446, 0.79, 17.347], [2.672, 9.396, 22.58], [2.065, 8.696, 19.186], [6.504, 2.454, 18.882], [8.199, 5.556, 20.516], [1.994, 6.844, 18.56], [7.89, 7.645, 24.524], [6.452, 0.71, 20.878], [9.206, 9.306, 16.549], [1.268, 7.649, 23.064], [1.34, 4.401, 20.976], [2.64, 0.646, 24.534], [5.158, 0.633, 19.255], [7.008, 7.698, 20.987], [3.936, 5.896, 24.16], [7.836, 3.453, 15.653], [6.52, 4.148, 23.057], [4.202, 2.238, 19.891], [10.331, 7.649, 24.587], [5.087, 4.147, 24.585], [2.642, 7.649, 24.535], [6.071, 7.882, 17.364], [9.493, 7.077, 20.264], [9.179, 9.396, 24.155], [2.676, 5.9, 22.579], [0.149, 2.399, 22.766], [5.395, 9.399, 22.767], [3.068, 4.402, 18.907], [9.181, 2.398, 24.156], [6.446, 2.499, 16.786], [8.835, 8.906, 20.655], [5.082, 0.648, 24.587], [5.028, 4.035, 19.284], [7.889, 0.649, 24.52], [10.329, 0.647, 24.584], [0.796, 10.008, 15.862], [0.701, 8.533, 14.364], [7.892, 4.15, 24.533], [4.606, 6.142, 19.884], [6.512, 0.648, 23.055], [7.923, 2.405, 22.572], [9.274, 0.059, 18.186], [0.152, 5.899, 22.771], [10.334, 4.146, 24.586], [3.589, 0.808, 17.791], [1.266, 0.648, 23.062], [9.181, 5.895, 24.158], [9.104, 0.76, 20.158], [6.571, 4.126, 20.921], [6.515, 7.648, 23.054], [7.201, 5.994, 18.886], [2.517, 5.83, 20.34], [4.888, 1.915, 15.57], [1.858, 8.899, 17.054], [2.674, 2.394, 22.58], [5.899, 7.594, 19.322], [5.397, 2.399, 22.766], [7.835, 2.308, 20.447], [9.079, 3.855, 19.999], [6.416, 7.782, 13.113], [3.81, 7.068, 16.296], [9.367, 2.716, 16.123], [9.63, 6.588, 17.345], [3.947, 0.504, 16.108], [4.745, 9.527, 15.629], [1.529, 7.357, 13.449], [6.291, 0.39, 17.432], [1.5, 2.464, 19.358], [8.61, 5.242, 12.407], [2.471, 3.389, 15.205], [7.531, 0.042, 14.689], [4.292, 9.138, 19.39], [0.159, 3.792, 16.47], [9.805, 1.452, 14.841], [2.389, 0.625, 15.222], [5.307, 4.052, 17.3], [1.77, 7.681, 20.906], [2.053, 6.01, 14.34], [6.644, 7.729, 14.798]]}, "structure_after_r2SCAN": {"cell_angstrom": [10.5, 10.5, 30.0], "elements": "O O O O O O O O Si O Si O O O Si O Si O O Si O Si O O Si Si Si O O O Si O O O Si O Si O O O Si O O O O O O O O Si Si Si Si O Si O O O O Si O O Si O Si O Si O O O Si Si Hf O O Hf Hf O O O O Hf O O O O O Hf O Hf O O O O Hf O O Hf O Hf O Hf O O O O O O Hf O O O O Hf Hf Hf O Hf O O Hf O O O Hf O Hf O O O Hf Hf O O Hf O Hf O O O Hf O Hf O Ge Ra Ge Ra Ge O Ge O Ra O Ra O O O O O O O O O", "tags": "00101010110110110010100000011110010101010110100010100010111100111010101121212222121221211112112121121212221122221211212211212212212211211112121111111111111111111111", "positions_angstrom": [[5.346, 7.885, 5.732], [6.791, 5.822, 6.133], [7.422, 10.031, 10.578], [0.037, 2.566, 6.948], [9.231, 7.972, 10.121], [3.437, 4.273, 8.367], [6.376, 3.737, 12.228], [1.665, 0.792, 5.98], [3.782, 8.953, 11.621], [7.203, 2.049, 10.398], [1.586, 2.216, 6.742], [7.263, 5.008, 10.126], [0.687, 9.421, 10.967], [2.336, 8.826, 7.478], [7.937, 0.784, 9.717], [1.747, 3.434, 10.184], [7.77, 0.373, 6.58], [4.191, 5.452, 6.108], [5.982, 6.183, 12.232], [1.474, 7.513, 7.955], [5.356, 1.412, 12.244], [8.383, 5.905, 6.402], [7.542, 0.557, 8.176], [5.347, 9.317, 7.928], [9.937, 8.491, 6.192], [5.214, 8.133, 9.043], [2.143, 9.734, 6.117], [0.55, 4.13, 12.35], [5.122, 8.845, 12.498], [4.04, 8.435, 10.088], [10.328, 0.26, 11.338], [5.153, 6.782, 8.127], [8.458, 3.424, 8.267], [2.885, 2.575, 12.414], [2.932, 2.97, 9.182], [3.316, 0.016, 11.555], [5.375, 6.476, 6.53], [7.82, 8.076, 12.235], [8.534, 5.994, 8.027], [2.639, 7.995, 12.232], [9.028, 3.075, 6.769], [7.939, 1.814, 12.911], [9.85, 4.934, 10.092], [8.937, 9.77, 6.281], [0.303, 6.743, 11.864], [9.098, 7.178, 5.655], [3.725, 9.862, 5.676], [1.899, 6.135, 7.175], [9.542, 0.763, 9.991], [8.52, 4.809, 9.137], [7.781, 8.47, 10.684], [2.922, 4.879, 6.936], [5.168, 9.394, 6.3], [10.449, 7.977, 7.646], [8.59, 0.595, 13.758], [0.84, 8.941, 5.413], [6.597, 7.82, 9.824], [0.702, 1.533, 11.754], [9.455, 10.311, 12.609], [1.45, 2.939, 11.69], [6.382, 10.398, 5.867], [2.355, 1.893, 8.128], [0.278, 7.907, 10.595], [4.016, 2.189, 10.104], [6.728, 2.205, 11.956], [8.192, 1.866, 6.072], [3.899, 1.524, 11.602], [2.261, 3.598, 6.144], [1.368, 7.301, 9.559], [8.988, 4.465, 5.917], [10.045, 5.224, 11.679], [7.054, 5.096, 11.743], [3.866, 2.162, 24.09], [8.477, 1.666, 17.332], [2.577, 3.915, 24.46], [6.699, 9.124, 16.056], [1.2, 3.914, 22.99], [0.078, 9.164, 22.694], [7.858, 5.657, 22.5], [7.853, 9.159, 22.499], [0.065, 9.162, 19.312], [3.863, 9.162, 24.091], [7.811, 8.895, 18.936], [5.331, 5.663, 22.692], [5.017, 7.412, 24.511], [0.369, 0.594, 17.344], [2.604, 9.162, 22.508], [1.966, 8.451, 19.106], [6.422, 2.256, 18.773], [8.121, 5.332, 20.457], [1.853, 6.597, 18.48], [7.822, 7.411, 24.452], [6.375, 0.479, 20.79], [9.113, 9.145, 16.485], [1.2, 7.415, 22.992], [1.27, 4.191, 20.903], [2.572, 0.412, 24.462], [5.092, 0.425, 19.162], [6.94, 7.457, 20.922], [3.868, 5.662, 24.088], [7.724, 3.192, 15.487], [6.452, 3.914, 22.985], [4.162, 2.018, 19.838], [10.263, 7.415, 24.515], [5.019, 3.913, 24.513], [2.574, 7.415, 24.464], [6.112, 7.676, 17.292], [9.422, 6.852, 20.213], [9.111, 9.162, 24.083], [2.608, 5.666, 22.507], [0.081, 2.164, 22.694], [5.327, 9.164, 22.695], [2.975, 4.148, 18.799], [9.113, 2.163, 24.084], [6.373, 2.283, 16.674], [8.785, 8.689, 20.593], [5.014, 0.413, 24.515], [4.937, 3.811, 19.173], [7.821, 0.415, 24.448], [10.261, 0.413, 24.512], [0.733, 9.841, 15.841], [0.633, 8.431, 14.27], [7.824, 3.915, 24.461], [4.537, 5.925, 19.729], [6.444, 0.414, 22.983], [7.855, 2.171, 22.5], [9.173, -0.112, 18.119], [0.084, 5.665, 22.699], [10.266, 3.912, 24.514], [3.561, 0.658, 17.685], [1.198, 0.414, 22.99], [9.113, 5.661, 24.086], [9.02, 0.573, 20.078], [6.478, 3.898, 20.844], [6.447, 7.414, 22.982], [7.128, 5.763, 18.826], [2.443, 5.594, 20.239], [4.863, 1.645, 15.45], [1.79, 8.7, 16.992], [2.606, 2.16, 22.508], [5.871, 7.388, 19.244], [5.328, 2.164, 22.695], [7.733, 2.109, 20.376], [8.99, 3.63, 19.968], [6.322, 7.702, 13.053], [3.816, 6.785, 16.379], [9.281, 2.534, 16.002], [9.541, 6.494, 17.389], [3.874, 0.272, 16.004], [4.67, 9.287, 15.575], [1.59, 7.302, 13.445], [6.275, 0.167, 17.349], [1.46, 2.108, 19.492], [8.587, 5.251, 12.363], [2.577, 3.287, 15.558], [7.469, -0.247, 14.496], [4.215, 8.909, 19.276], [0.046, 3.631, 16.315], [9.729, 1.205, 14.796], [2.309, 0.461, 15.176], [5.181, 3.831, 17.161], [1.711, 7.445, 20.83], [2.205, 5.96, 14.264], [6.495, 7.508, 14.722]]}, "run_times": ["melt and quench of 2 cells with the learned potential PET-MAD, 64 runs (164 atoms): 2,034 to 4,594 s each on 4 vCPUs (AMD EPYC, Intel Xeon).", "r²SCAN relaxation, 128 runs (164 atoms): 271 to 3,019 s each on 16 vCPUs (AMD EPYC, Intel Xeon).", "HSE06 single point, 4 runs (164 atoms): 438 to 837 s each on 16 vCPUs (AMD EPYC, Intel Xeon)."]}